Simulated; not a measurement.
{"series": "V through openings in monolayer h-BN", "what_changes": "the opening", "about": "These values are gathered from the members' own records, and the series may have further members that aren't given here. A pair of members is compared in the methods that have both. The methods disagree on it if two put it in opposite orders, each by more than any stated margin, and it's otherwise too close to tell if one is within that margin. Signs are counted likewise. A percentage is null where the mean size is within the margin. Agreement between methods doesn't show that they're right.", "quantities": [{"quantity": "the barrier for one neutral atom to pass through, from where it lands on the upper face (0 where it falls into the opening; a low one can hide a deep trap, as it leaves out the energy to get away), in eV", "methods_and_checks": ["Plane-wave PAW DFT in our DFT code, on a neutral, free-standing sheet. r²SCAN+rVV10 (in TaS₂ and NbS₂, rev-vdW-DF2) relaxed the minima and paths, which the learned potential PET-MAD-S 1.6 proposed, and the other functionals are single points at its structures. The barriers are unchecked, as we found no measured one for a metal's passage through a known opening. Against related measurements, mostly on supported sheets or bulk crystals, r²SCAN+rVV10 missed two of our marks. Taking a top under the free atom's energy plus 0.3 eV as passable, it gave 4 of 5 reported outcomes (3 of them inferred with DFT's help), but not the only one that was blocked, Au at bilayer silica. For K on graphene it gave a binding 46% (0.46 eV) stronger, and a height just over 7% lower, than those on graphite, against marks of 25% and 7%. It met our marks on 6 bond lengths in graphene's holes (1.2% off on average; 4 are EXAFS fits of N-doped carbon powders) and on adatoms' sites and magnetism (5 of 6 right, but not Co's site). The search can miss a lower path or minimum. A second one, with other random starts and twice the effort, moved 5 of 58 random cases' barriers by over 0.1 eV: one down by 0.4 eV (53%), and four up by 8 to 14%. Another learned potential led DFT to a barrier over 0.1 eV lower in 2 of 27 (by 4 to 5%), and to such a deeper minimum in 1 of 28 (by 7% of its binding). Cells about twice as large moved 10 barriers by 0.05 eV on average (1.5% of their mean, but 45% of the smallest), and their binding energies by up to 7%, though the cases that depend most on the k-mesh weren't among them. In 4 cases VASP, on the same structures, differed by up to 0.02 eV in the barrier (at most 8%) and up to 0.13 eV in the binding energy (29% of that one)."], "members": [{"member": "a 21.8° tilt boundary of pentagons and heptagons, with B–B bonds", "note": "In r²SCAN+rVV10 the cell's moment is 5 μB at the upper landing and 1 at the top, so the barrier assumes that the spin changes freely on the way.", "r²SCAN+rVV10": 2.24, "HSE06+rVV10": 2.56, "rev-vdW-DF2": 1.67, "RPBE": 1.7}, {"member": "a 21.8° tilt boundary of pentagons and heptagons, with N–N bonds", "note": "A trap lies on the path, out of which the atom has to climb about 2.4 eV in r²SCAN+rVV10, more than the barrier from above. On the way from below the atom meets a trap, out of which it has to climb about 2.8 eV in r²SCAN+rVV10, more than the barrier from that side.", "r²SCAN+rVV10": 0.76, "HSE06+rVV10": 0.99, "rev-vdW-DF2": 0.77, "RPBE": 0.85}, {"member": "no defect", "note": "In r²SCAN+rVV10 the cell's moment is 5 μB at the upper landing and 3 at the top, so the barrier assumes that the spin changes freely on the way.", "r²SCAN+rVV10": 5.03, "HSE06+rVV10": 5.5, "rev-vdW-DF2": 4.62, "RPBE": 4.61}, {"member": "a single B vacancy", "note": "In r²SCAN+rVV10 the opening holds the atom 9.8 eV more tightly than the perfect sheet does, so getting away costs more than passing.", "r²SCAN+rVV10": 1.22, "HSE06+rVV10": 1.2, "rev-vdW-DF2": 1.18, "RPBE": 1.25}, {"member": "a single B vacancy whose 3 rim atoms are replaced by O", "note": "In r²SCAN+rVV10 the cell's moment is 5 μB at the upper landing and 3 at the top, so the barrier assumes that the spin changes freely on the way.", "r²SCAN+rVV10": 1.79, "HSE06+rVV10": 1.9, "rev-vdW-DF2": 1.77, "RPBE": 1.6}, {"member": "a single N vacancy", "note": "A trap lies on the path, out of which the atom has to climb about 2.0 eV in r²SCAN+rVV10, more than the barrier from above. On the way from below the atom meets a trap, out of which it has to climb about 2.4 eV in r²SCAN+rVV10, more than the barrier from that side. In r²SCAN+rVV10 the cell's moment is 4 μB at the upper landing and 2 at the top, so the barrier assumes that the spin changes freely on the way. In r²SCAN+rVV10 the opening holds the atom 1.9 eV more tightly than the perfect sheet does, so getting away costs more than passing. The top is a crossing of two electronic states, and not a smooth saddle. Other functionals would put that crossing elsewhere, so their single points there are probably too low.", "r²SCAN+rVV10": 1.73, "HSE06+rVV10": 1.97, "rev-vdW-DF2": 1.5, "RPBE": 1.68}, {"member": "a divacancy", "note": "In r²SCAN+rVV10 the opening holds the atom 7.6 eV more tightly than the perfect sheet does, so getting away costs more than passing.", "r²SCAN+rVV10": 0.64, "HSE06+rVV10": 0.65, "rev-vdW-DF2": 0.59, "RPBE": 0.62}, {"member": "a four-atom hole (one B and its three neighbours)", "note": "From above the atom relaxes as far as it does from below, so no barrier was found on the way in. What holds it back is the depth of its minimum. In r²SCAN+rVV10 the opening holds the atom 2.0 eV more tightly than the perfect sheet does, so getting away costs more than passing.", "r²SCAN+rVV10": 0.0}, {"member": "a four-atom hole (one N and its three neighbours)", "note": "From above the atom relaxes as far as it does from below, so no barrier was found on the way in. What holds it back is the depth of its minimum. In r²SCAN+rVV10 the opening holds the atom 9.4 eV more tightly than the perfect sheet does, so getting away costs more than passing.", "r²SCAN+rVV10": 0.0}, {"member": "a four-atom hole (one N and its three neighbours) whose 6 rim atoms are replaced by O", "note": "A negative barrier means that those single points put the top's structure under the landing's, so that they show no barrier at that structure. In r²SCAN+rVV10 the cell's moment is 5 μB at the upper landing and 3 at the top, so the barrier assumes that the spin changes freely on the way.", "r²SCAN+rVV10": 0.15, "HSE06+rVV10": 0.04, "rev-vdW-DF2": -0.03, "RPBE": 0.29}, {"member": "a four-atom hole (one N and its three neighbours) whose 6 rim atoms each carry one H", "r²SCAN+rVV10": 0.92, "HSE06+rVV10": 1.03, "rev-vdW-DF2": 0.9, "RPBE": 1.01}, {"member": "a six-atom hole (one ring)", "note": "From above the atom relaxes as far as it does from below, so no barrier was found on the way in. What holds it back is the depth of its minimum. In r²SCAN+rVV10 the opening holds the atom 5.1 eV more tightly than the perfect sheet does, so getting away costs more than passing.", "r²SCAN+rVV10": 0.0}, {"member": "a six-atom hole (one ring) whose 6 rim atoms each carry one H", "r²SCAN+rVV10": 0.58, "HSE06+rVV10": 0.6, "rev-vdW-DF2": 0.55, "RPBE": 0.52}], "agreement": {"margin": 0.1, "all methods": {"on_each_member's_sign": {"agree": 9, "disagree": 0, "too_close_to_tell": 1}, "on_each_pair's_order": {"agree": 40, "disagree": 0, "too_close_to_tell": 5}}, "HSE06+rVV10 against r²SCAN+rVV10": {"on_each_member's_sign": {"agree": 9, "disagree": 0, "too_close_to_tell": 1}, "on_each_pair's_order": {"agree": 42, "disagree": 0, "too_close_to_tell": 3}, "mean_difference": 0.138, "mean_absolute_difference_as_percent_of_the_mean_size": 10.9, "mean_absolute_difference_in_changes_between_members_as_percent_of_their_mean_size": 14.5}, "rev-vdW-DF2 against r²SCAN+rVV10": {"on_each_member's_sign": {"agree": 9, "disagree": 0, "too_close_to_tell": 1}, "on_each_pair's_order": {"agree": 42, "disagree": 0, "too_close_to_tell": 3}, "mean_difference": -0.154, "mean_absolute_difference_as_percent_of_the_mean_size": 10.4, "mean_absolute_difference_in_changes_between_members_as_percent_of_their_mean_size": 14.7}, "RPBE against r²SCAN+rVV10": {"on_each_member's_sign": {"agree": 10, "disagree": 0}, "on_each_pair's_order": {"agree": 41, "disagree": 0, "too_close_to_tell": 4}, "mean_difference": -0.093, "mean_absolute_difference_as_percent_of_the_mean_size": 10.8, "mean_absolute_difference_in_changes_between_members_as_percent_of_their_mean_size": 17.7}}}, {"quantity": "the atom's binding energy in the deepest minimum that was found at the opening with the sheet's atoms in their places, from the free atom (positive where it binds), in eV", "methods_and_checks": ["Plane-wave PAW DFT in our DFT code, on a neutral, free-standing sheet. r²SCAN+rVV10 (in TaS₂ and NbS₂, rev-vdW-DF2) relaxed the minima and paths, which the learned potential PET-MAD-S 1.6 proposed, and the other functionals are single points at its structures. The barriers are unchecked, as we found no measured one for a metal's passage through a known opening. Against related measurements, mostly on supported sheets or bulk crystals, r²SCAN+rVV10 missed two of our marks. Taking a top under the free atom's energy plus 0.3 eV as passable, it gave 4 of 5 reported outcomes (3 of them inferred with DFT's help), but not the only one that was blocked, Au at bilayer silica. For K on graphene it gave a binding 46% (0.46 eV) stronger, and a height just over 7% lower, than those on graphite, against marks of 25% and 7%. It met our marks on 6 bond lengths in graphene's holes (1.2% off on average; 4 are EXAFS fits of N-doped carbon powders) and on adatoms' sites and magnetism (5 of 6 right, but not Co's site). The search can miss a lower path or minimum. A second one, with other random starts and twice the effort, moved 5 of 58 random cases' barriers by over 0.1 eV: one down by 0.4 eV (53%), and four up by 8 to 14%. Another learned potential led DFT to a barrier over 0.1 eV lower in 2 of 27 (by 4 to 5%), and to such a deeper minimum in 1 of 28 (by 7% of its binding). Cells about twice as large moved 10 barriers by 0.05 eV on average (1.5% of their mean, but 45% of the smallest), and their binding energies by up to 7%, though the cases that depend most on the k-mesh weren't among them. In 4 cases VASP, on the same structures, differed by up to 0.02 eV in the barrier (at most 8%) and up to 0.13 eV in the binding energy (29% of that one)."], "members": [{"member": "a 21.8° tilt boundary of pentagons and heptagons, with B–B bonds", "r²SCAN+rVV10": 1.27, "HSE06+rVV10": 1.05, "rev-vdW-DF2": 1.33, "RPBE": 0.87}, {"member": "a 21.8° tilt boundary of pentagons and heptagons, with N–N bonds", "r²SCAN+rVV10": 2.79, "HSE06+rVV10": 2.34, "rev-vdW-DF2": 3.01, "RPBE": 2.75}, {"member": "no defect", "r²SCAN+rVV10": 0.67, "HSE06+rVV10": 0.55, "rev-vdW-DF2": 0.77, "RPBE": 0.28}, {"member": "a single B vacancy", "r²SCAN+rVV10": 10.45, "HSE06+rVV10": 10.46, "rev-vdW-DF2": 10.75, "RPBE": 10.01}, {"member": "a single B vacancy whose 3 rim atoms are replaced by O", "r²SCAN+rVV10": 0.9, "HSE06+rVV10": 0.68, "rev-vdW-DF2": 0.83, "RPBE": 0.16}, {"member": "a single N vacancy", "note": "In r²SCAN+rVV10 a minimum with an atom of the sheet out of its place lies 0.65 eV deeper. The top is a crossing of two electronic states, and not a smooth saddle. Other functionals would put that crossing elsewhere, so their single points there are probably too low.", "r²SCAN+rVV10": 2.61, "HSE06+rVV10": 2.4, "rev-vdW-DF2": 2.84, "RPBE": 2.3}, {"member": "a divacancy", "r²SCAN+rVV10": 8.26, "HSE06+rVV10": 8.17, "rev-vdW-DF2": 8.22, "RPBE": 7.5}, {"member": "a four-atom hole (one B and its three neighbours)", "r²SCAN+rVV10": 2.69, "HSE06+rVV10": 2.34, "rev-vdW-DF2": 2.79, "RPBE": 2.12}, {"member": "a four-atom hole (one N and its three neighbours)", "r²SCAN+rVV10": 10.08, "HSE06+rVV10": 9.45, "rev-vdW-DF2": 9.34, "RPBE": 8.4}, {"member": "a four-atom hole (one N and its three neighbours) whose 6 rim atoms are replaced by O", "r²SCAN+rVV10": 0.8, "HSE06+rVV10": 0.62, "rev-vdW-DF2": 0.77, "RPBE": 0.21}, {"member": "a four-atom hole (one N and its three neighbours) whose 6 rim atoms each carry one H", "r²SCAN+rVV10": 0.7, "HSE06+rVV10": 0.59, "rev-vdW-DF2": 0.8, "RPBE": 0.31}, {"member": "a six-atom hole (one ring)", "r²SCAN+rVV10": 5.8, "HSE06+rVV10": 5.48, "rev-vdW-DF2": 6.0, "RPBE": 5.57}, {"member": "a six-atom hole (one ring) whose 6 rim atoms each carry one H", "r²SCAN+rVV10": 0.81, "HSE06+rVV10": 0.52, "rev-vdW-DF2": 0.78, "RPBE": 0.3}], "agreement": {"margin": 0.1, "all methods": {"on_each_member's_sign": {"agree": 13, "disagree": 0}, "on_each_pair's_order": {"agree": 65, "disagree": 3, "too_close_to_tell": 10}}, "HSE06+rVV10 against r²SCAN+rVV10": {"on_each_member's_sign": {"agree": 13, "disagree": 0}, "on_each_pair's_order": {"agree": 66, "disagree": 0, "too_close_to_tell": 12}, "mean_difference": -0.245, "mean_absolute_difference_as_percent_of_the_mean_size": 6.7, "mean_absolute_difference_in_changes_between_members_as_percent_of_their_mean_size": 4.8}, "rev-vdW-DF2 against r²SCAN+rVV10": {"on_each_member's_sign": {"agree": 13, "disagree": 0}, "on_each_pair's_order": {"agree": 66, "disagree": 0, "too_close_to_tell": 12}, "mean_difference": 0.0308, "mean_absolute_difference_as_percent_of_the_mean_size": 4.6, "mean_absolute_difference_in_changes_between_members_as_percent_of_their_mean_size": 6.3}, "RPBE against r²SCAN+rVV10": {"on_each_member's_sign": {"agree": 13, "disagree": 0}, "on_each_pair's_order": {"agree": 66, "disagree": 2, "too_close_to_tell": 10}, "mean_difference": -0.542, "mean_absolute_difference_as_percent_of_the_mean_size": 14.7, "mean_absolute_difference_in_changes_between_members_as_percent_of_their_mean_size": 9.8}}}]}